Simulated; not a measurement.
{"formula": "K3PtHS2O6Cl2", "space_group": "Cmc2_1", "property": "elastic stiffness", "method": {"name": "r²SCAN, from the stresses under small strains with the atoms relaxed, at 0 K", "program": "dft", "known_error": "In our tests of r²SCAN on semiconductors and insulators without moments, the bulk modulus was typically 6% from the measured one (167 crystals), and the shear modulus 4%, mostly too high (57)."}, "notes": ["The values leave out spin–orbit coupling.", "The remaining notes are on the crystal's structure and ground state.", "In our tests on compounds of Rh, Ir, Pd, Pt or Au with oxygen or a halogen, the gap in r²SCAN was typically 30 to 50% narrower than HSE06's, which may itself be too wide.", "With spin–orbit coupling a gap in r²SCAN is usually too narrow, so it needn't be nearer the real one than the gap without."], "caution": "Some of these results are doubtful; see the notes after them.", "structure": {"cell": {"a": 15.078, "b": 10.445, "c": 7.046}, "sites": [["K", "4a", 0, 0.1244, 0], ["K", "8b", 0.2211, 0.3582, 0.1835], ["Pt", "4a", 0, 0.2472, 0.5341], ["H", "4a", 0, 0.4883, 0.7551], ["S", "8b", 0.1093, 0.3505, 0.6858], ["Cl", "8b", 0.1107, 0.1188, 0.3779], ["O", "8b", 0.0789, 0.4836, 0.7488], ["O", "8b", 0.131, 0.2746, 0.8572], ["O", "8b", 0.189, 0.3703, 0.5697]], "relaxed_in": "r²SCAN", "starting_structure": "a measured one from the Crystallography Open Database"}, "values": {"bulk_modulus_GPa": null, "shear_modulus_GPa": null, "young_modulus_GPa": null, "poisson_ratio": null, "elastically_stable": null, "elastic_constants_GPa": null, "density_g_per_cm3": 3.26}, "ground_state": {"method": "r²SCAN", "program": "dft", "energy_above_hull_meV_per_atom": 46, "magnetic_order": "none"}, "notes_on_the_results": {"notes": ["Two cells with opposite strains lie on average 0.83 meV per atom lower than they would if their stress were linear in the strain, so the stresses give no reliable elastic constants. That happens where the structure is a shallow saddle at 0 K, so that a small strain of either sign tips its atoms off their places.", "A linear fit to the stresses all the same gives, in GPa, C₁₁ = 45.1, C₁₂ = 17.3, C₁₃ = 10.7, C₂₂ = 23.6, C₂₃ = 11.5, C₃₃ = 35.9, C₄₄ = 8.5, C₅₅ = 9.4, C₆₆ = 5.8 (atoms relaxed under strains of about 1%, x along a and y in the plane of a and b). Hill's mean of those gives a bulk modulus of 19.7 GPa and a shear modulus of 8.6 GPa. These numbers may be far off, and don't count as results."]}, "run_times": {"this_property": ["r²SCAN relaxation in a fixed cell for the elastic constants, 7 runs (30 atoms, 36 k-points): from 21 s (3 steps) to 83 s (12 steps) on 16 vCPUs (AMD EPYC), summing to 7.5 min."]}}